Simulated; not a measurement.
{"film": "amorphous InGaZnO₄ of low density (5.53 g/cm³)", "defect": "one added H", "method": "Plane-wave PAW DFT in VASP 6.6.1, with the potentials In_d, Ga_d_GW, Zn, O and H, at 450 eV, in a periodic amorphous cell of about 72 metal atoms, made self-consistent at the one k-point (¼, ¼, ¼). Each run begins with a rough one in PBEsol, which in a charged cell gives a BRMIX warning, as it starts from neutral atoms. Every run is a single point at a structure that r²SCAN relaxed in our DFT code, in a cell that a learned potential had quenched. A defect's structure is a minimum from a search about one site. It needn't be the lowest there, nor its charge the stable one. The cell has one defect for about 100 O, and a uniform background cancels any charge. Its O are matched to the perfect film's by the least movement, which also names any vacant site, and a distance from the defect is from the nearest of that site and its H. r²SCAN and LAK are meta-GGAs, and HSE06 is a screened hybrid. A shift is a core electron's binding energy, as XPS sees it, less its element's mean in the perfect cell. An initial-state shift has no hole, and is that of the depth of r²SCAN's 1s level, for the metals too. A shift with the hole comes from the cost in total energy of taking an electron from one atom's O 1s, In 3d, Ga 2p or Zn 2p shell and out of the cell, while the valence electrons relax, without spin, and the atoms and the other core electrons are held. That cost less the 1s level's depth is set against its mean over eight O, or two atoms of that metal, drawn at random from the perfect cell, and the difference is added to the initial-state shift. A defect's cell is aligned with the perfect one on the levels of the half of the atoms that lie furthest from the defect. The atoms described are any hydroxyl's O, the nearest metal to any H on metal and, where electrons are trapped, the nearby metal or pair of metals whose spheres gain most s electrons in r²SCAN. Beside an H, those must also match the metals that hold the electrons in our DFT code. If that leaves no O or no metal, the most changed one is added, which is that within 4 Å whose 1s level the defect moves most, up or down. In, Ga and Zn count as bonded to O within 2.65, 2.35 and 2.5 Å, and to H within 2.45, 2.2 and 2.25, and H to O within 1.3.", "film's_making": "The film is modelled by 8 cubic, periodic and stoichiometric cells of 168 atoms, with no surface and no hydrogen of their own. A learned potential cooled each from a melt, at 10 K/ps from 1,900 to 700 K, in a swollen box that it then released, which left it less dense, with wider voids. r²SCAN relaxed the cells to zero pressure, though a cube keeps a shear stress of about 1 GPa, and aged them: it put a vacancy (neutral, and +2) or a proton at each O, or a hydride beside each metal atom, relaxed, undid that and relaxed again, and kept any form that was over 0.04 eV lower with no O–O or metal–metal bond. A wider search can still find lower ones. A sputtered or ALD film isn't made so, and its structure may differ.", "known_errors": "An initial-state shift can have the wrong sign beside a defect: in our first 450 or so defects, r²SCAN's hole added 0.4 to 1.0 eV at a hydroxyl, and took 0.3 to 1.0 eV from a metal with trapped electrons, 0.2 ± 0.1 from a hydride's metal and 0.1 ± 0.2 from an O beside a vacancy. Beside a charged defect that was alone, with no free carriers, the shifts would be roughly 0.2 eV higher for each positive charge and lower for each negative one, which can be 100% of them, and that isn't added. The few drawn atoms leave the zero of the shifts with a hole unsure by about 0.04 eV, or 8% of a shift of 0.5 eV. In five defects' cells, a cutoff of 600 eV or four k-points moved r²SCAN's shifts by at most 0.01 eV, or 2% of their mean size. Between gases, such shifts were within about 5% of those of PySCF with all electrons, though each metal had only two or three gases. No larger cell was tried, and no second code has repeated a film.", "lab_check": "Against hydroxyls' measured O 1s shifts in eight crystalline hydroxides and oxyhydroxides, r²SCAN's were 14% (0.16 eV) off on average, mostly too small, which passes our bar of 25%. LAK's and HSE06's were 12% off. In amorphous InGaZnO₄, ZnGa₂O₄ and ZnAl₂O₄, seven separations of O 1s from a metal's line, less the same in that metal's own oxide, were 92% (0.23 eV) off in r²SCAN, which misses that bar, though the sources themselves scatter by 0.1 to 0.3 eV. The shifts of metal–metal bonds in GaSe and InSe had the right sign and were 33% too small, but are too few for a test. No shift at a vacancy or a hydride was checked.", "series": "XPS shifts: added H atoms in amorphous InGaZnO₄ of low density (5.53 g/cm³)", "cell": {"name": "cell 4, site 86", "atoms_with_no_defect": "In24 Ga24 Zn24 O96", "side_Å": 13.16, "film's_density_g/cm³": 5.53}, "charge": "+1", "hydrogen_is": "a hydroxyl", "atoms_within_4_Å_of_the_defect_or_described_below,_by_their_numbers_in_this_cell,_xyz_in_Å": "H 168: 0.00 0.00 0.00; O 95: -0.35 0.62 -0.67; O 86: -0.30 -1.93 0.86; Ga 37: -2.14 -0.07 -1.02; Ga 45: 0.64 2.50 -0.22; Zn 63: 0.94 0.32 -2.42; O 90: -2.71 -0.18 0.76; O 116: 1.84 1.88 1.08; Zn 50: -1.47 -1.11 2.18; O 78: 2.38 -0.63 -1.55; O 138: -0.66 2.66 1.22; Ga 31: 1.97 -2.22 -0.69; Ga 47: -1.13 -2.87 -0.47; Zn 54: -2.23 1.59 1.50; O 127: -2.05 -1.80 -1.63; O 102: 1.76 2.07 -1.70; O 150: -1.20 0.63 3.05; O 83: -0.48 -0.42 -3.40; In 21: 0.60 1.90 2.84; O 123: 2.46 -2.23 1.10; O 107: 0.53 -3.37 -1.23; Zn 57: 3.36 1.23 -0.97; O 135: -3.14 1.27 -1.70; In 16: 0.92 -3.18 2.14", "atoms": [{"line": "O 1s of atom 95", "is": "a hydroxyl's O", "neighbours_(and_how_many_O_each_metal_has)": "Ga at 1.95 Å (4 O), Ga at 2.17 Å (5 O), Zn at 2.20 Å (5 O); H at 0.976 Å", "from_the_defect_Å": 0.98, "in_the_perfect_film": "Ga at 1.83 Å (4 O), Ga at 1.90 Å (5 O), Zn at 1.97 Å (4 O)", "moved_from_there_Å": 0.38, "initial-state_shift_in_r²SCAN_eV": 1.37, "of_which_the_change_from_the_perfect_film_eV": 1.73, "shift_with_the_hole_eV": {"r²SCAN": 2.11, "LAK": 2.25, "HSE06": 2.14}}, {"line": "Ga 2p of atom 45", "is": "the most changed metal within 4 Å", "neighbours": "O at 1.86, 1.87, 1.90, 1.95 and 2.17 Å; nearest metal In at 3.04 Å", "from_the_defect_Å": 2.59, "in_the_perfect_film": "O at 1.88, 1.90, 1.92, 1.95 and 2.00 Å; nearest metal Zn at 2.90 Å", "moved_from_there_Å": 0.17, "initial-state_shift_in_r²SCAN_eV": 0.22, "of_which_the_change_from_the_perfect_film_eV": 0.57, "shift_with_the_hole_eV": {"r²SCAN": 0.22, "LAK": 0.23, "HSE06": 0.24}}], "other_atoms_within_4_Å": {"columns": "the atom (and its neighbours), its distance from the defect in Å, its initial-state shift in r²SCAN, and the change in that from the perfect film, in eV", "rows": ["O 86 (InGaZn) 2.13 0.24 0.26", "Ga 37 (4 O) 2.37 0.46 0.48", "Zn 63 (5 O, was 4 O) 2.62 -0.21 0.33", "O 90 (GaZn3) 2.82 0.26 0.00", "O 116 (In2Ga) 2.84 -0.03 0.24", "Zn 50 (5 O) 2.86 -0.17 0.10", "O 78 (GaZn3) 2.91 0.36 0.29", "O 138 (In2GaZn) 3.00 0.06 0.18", "Ga 31 (4 O) 3.05 0.56 0.09", "Ga 47 (4 O) 3.12 0.45 0.13", "Zn 54 (4 O) 3.12 0.21 -0.04", "O 127 (Ga2Zn) 3.18 0.50 0.11", "O 102 (InGaZn2) 3.20 0.35 0.43", "O 150 (In2Zn3) 3.34 0.21 -0.01", "O 83 (GaZn2) 3.46 -0.60 0.24", "In 21 (6 O) 3.47 -0.03 0.10", "O 123 (In2Ga) 3.50 0.58 0.07", "O 107 (Ga3) 3.63 0.98 0.12", "Zn 57 (4 O) 3.71 0.65 0.24", "O 135 (InGa2) 3.79 0.40 0.14", "In 16 (5 O) 3.94 0.36 0.13"]}, "initial-state_shifts_in_r²SCAN_of_the_cell's_95_O_other_than_a_hydroxyl's": {"mean_change_from_the_perfect_film_of_the_12_within_4_Å_eV": 0.17, "greatest_eV": {"here": 0.99, "at_the_same_sites_in_the_perfect_film": 0.95}, "number_over_+0.8_eV": {"here": 3, "at_the_same_sites_in_the_perfect_film": 4}}, "rough_addition_to_the_shifts_beside_the_defect_if_it_were_alone,_with_no_background_or_free_carriers,_as_a_point_charge_in_the_film's_calculated_static_permittivity_eV": 0.23, "mean_seconds_for_one_hole_on_16_vCPUs,_with_the_last_two_starting_from_r²SCAN's_orbitals": {"the start in PBEsol": 259, "r²SCAN": 353, "LAK": 417, "HSE06": 2367}, "run_times": ["r²SCAN ground state, with core levels and field gradients, in VASP, 2 runs (168 to 169 atoms): 482 to 605 s each on 16 vCPUs (AMD EPYC, Intel Xeon).", "single points with a core hole in r²SCAN, then LAK, then HSE06, in VASP, 2 runs (169 atoms): 3,214 to 3,581 s each on 16 vCPUs (AMD EPYC, Intel Xeon).", "LAK ground state, with core levels and field gradients, in VASP (169 atoms): 779 s on 16 vCPUs (Intel Xeon).", "HSE06 ground state, with core levels and field gradients, in VASP (169 atoms): 3,016 s on 16 vCPUs (Intel Xeon)."]}